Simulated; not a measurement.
{"material": "HfO2 with Er on 18.8% of the cation sites and compensating vacancies on 4.69% of the O sites, stress-free", "series": ["HfO2 with 6 X on cation sites and 3 anion vacancies, in a cell of 32 formula units, stress-free: the element X changes", "HfO2 with 2n Er on cation sites and n anion vacancies, in a cell of 32 formula units, stress-free: the number n changes", "Fluorite oxides with 6 Er on cation sites and 3 anion vacancies, in a cell of 32 formula units, stress-free: the host changes"], "method": "Plane-wave PAW DFT in our DFT code, with static nuclei, in a neutral periodic cell of 32 formula units, Hf26Er6O61. Structures were searched with the learned potential PET-MAD, which also proposed the steps, and relaxed on r²SCAN+rVV10's forces at the k-point (¼, ¼, ¼). Values in r²SCAN, PBEsol and LDA are each relaxed again in that functional, on its own lattice, and HSE06's are single points on the r²SCAN+rVV10 structures. Energies, gaps and charges are taken on four k-points that include Γ, after a search for lower electronic states, which also tries spin in the main method, and in the others if the gap is narrow. A gap is between the last filled and the first empty level there, a defect's included. The smooth cutoff is centred at 570 eV, or 510 eV in HSE06. The cell's edges are free and its angles held. The polar phase's long axis is a, its polar and spacer layers alternate along b, and its polar axis is c. Space groups are those of the pure oxides. The starting state was tested for a plateau by relaxing its atoms further, towards 0.001 eV/Å, and then its cell if they moved, and any fall of over 0.5 meV per formula unit was kept. The reversed states and any minimum on a route weren't tested so. The cations are in one fixed quasi-random arrangement. The 4f shell of Er is held in the core. Coordinations are Hoppe's effective ones, with their weighted bond lengths. The dopants' and vacancies' sites aren't searched again in the reversed state, so it can differ in energy.", "known_errors": ["The checks against measurements give mean differences, for r²SCAN+rVV10 unless another method is named. Our marks were set beforehand. A value's is in brackets, and changes between compositions or stresses have to be within 50% of their size, with 80% going the right way.", "The polarisation by the tetragonal route, against spontaneous ones inferred from Y-doped HfO2 films: 12% off on 3 values (mark 20%). This met our marks.", "That polarisation, against √3 times the remanent one of (111) HfO2 films with Ce, Y or Zr: 2.1 times as large on 5 values (mark 20%); the changes are 46% off; 2 of 2 go the right way. This missed our marks. A remanent value counts only the part of a film that is polar and switches.", "The steepest slope of a uniform reversal's energy against its polarisation, on the route where it's least, against the coercive fields along c of (111) HfO2 films with Ce, Y or Zr: 7.7 times as large on 5 values (mark 50%). This missed our marks. Films switch by nuclei and moving walls.", "Barriers have no measured values. Other dopants weren't checked, nor the effects of vacancies or strain.", "VASP's r²SCAN+rVV10 differs by 4% on 22 barriers (of 74 meV per formula unit on average).", "In undoped crystals, on 24 barriers (of 106 meV per formula unit on average), the differences from the RPA are 5% for r²SCAN+rVV10, 7% for r²SCAN, 5% for PBEsol, 9% for LDA and 12% for HSE06.", "The free path is searched twice, the second time harder, and the lower sound one is kept. ", "Our DFT code warns that the Berry phases' mesh is coarse, but 2×2×4 k-points changed 15 polarisations by 0.3% at most.", "Another quasi-random arrangement of the dopants changed 48 uniform barriers by 11% on average, and 37 meV per formula unit at most."], "doubts": ["Some of these results are doubtful; see the notes after them."], "starting_state": {"r²SCAN+rVV10": {"a_b_c_A": [5.201, 5.091, 5.115], "volume_per_cation_site_A3": 33.86, "by_element": {"Er": {"coordination": 7.0, "bond_A": 2.292, "bader_charge_e": 2.22}, "Hf": {"coordination": 6.5, "bond_A": 2.126, "bader_charge_e": 2.72}, "O": {"coordination": 3.4, "bond_A": 2.148, "bader_charge_e": -1.38}}, "mean_anion_shifts_from_fluorite_A": {"tetragonal_along_a": 0.236, "polar_along_c": 0.166, "antipolar_along_c": 0.165}}, "gap_eV": {"r²SCAN+rVV10": 4.4, "HSE06": 5.56}}, "uniform_reversal": {"by the tetragonal structure": {"motion": "The threefold oxygens go back through their fluorite sites, and the same layers end polar.", "no_band_to_a_reversed_state": "In r²SCAN+rVV10 the reversed state relaxed to a structure nearer to the tetragonal phase. It ended 0.34 Å rms from the pure tetragonal phase, with 3 atoms over 0.7 Å from its sites, and 23% of the way to the antipolar phase."}, "with the layers changing roles": {"motion": "The spacer layers turn polar as the polar ones turn into spacers. Halfway is the Pbcn structure, or the tetragonal one where the antipolar shift vanishes.", "no_band_to_a_reversed_state": "In r²SCAN+rVV10 the reversed state relaxed to a structure nearer to the tetragonal phase. It ended 0.31 Å rms from the pure tetragonal phase, with 1 atom over 0.7 Å from its sites, and 16% of the way to the antipolar phase."}, "across the cation planes": {"motion": "The threefold oxygens go on through a plane of cations, by the Pbcm structure. That moves charge the opposite way to the other two routes.", "no_band_to_a_reversed_state": "In r²SCAN+rVV10 the reversed state relaxed to a structure nearer to the cubic phase. It ended 0.39 Å rms from the pure cubic phase, with 8 atoms over 0.7 Å from its sites, and 22% of the way to the antipolar phase."}}, "notes_on_the_results": {"doubts": ["The cell that is listed as the polar phase is strongly distorted, and lies 41% of the way to the tetragonal phase. The other energies count from it.", "In LDA, the polar phase relaxed to a structure nearer to the tetragonal phase. It ended 0.29 Å rms from the pure tetragonal phase, with 0 atoms over 0.7 Å from its sites, and 24% of the way to the polar phase."]}, "run_times": ["tighter r²SCAN+rVV10 relaxations of the phases in our DFT code, 12 runs (93 atoms): 50 to 444 s each on 8 vCPUs (AMD EPYC, Intel Xeon).", "one route's r²SCAN+rVV10 relaxations and elastic bands in our DFT code, with starts and steps from PET-MAD, 3 runs (93 atoms): 964 to 1,829 s each on 8 vCPUs (AMD EPYC, Intel Xeon).", "r²SCAN+rVV10 single points in our DFT code, with a search for lower electronic states and Bader charges (93 atoms): 424 s on 16 vCPUs (AMD EPYC).", "the phases, bands and saddle relaxed again in r²SCAN, in our DFT code, with steps from PET-MAD (93 atoms): 224 s on 8 vCPUs (AMD EPYC).", "tighter r²SCAN relaxations of the phases in our DFT code (93 atoms): 287 s on 8 vCPUs (AMD EPYC).", "r²SCAN single points in our DFT code, with a search for lower electronic states (93 atoms): 296 s on 16 vCPUs (Intel Xeon).", "the phases, bands and saddle relaxed again in PBEsol, in our DFT code, with steps from PET-MAD (93 atoms): 164 s on 8 vCPUs (AMD EPYC).", "tighter PBEsol relaxations of the phases in our DFT code (93 atoms): 201 s on 8 vCPUs (AMD EPYC).", "PBEsol single points in our DFT code, with a search for lower electronic states (93 atoms): 101 s on 16 vCPUs (AMD EPYC).", "the phases, bands and saddle relaxed again in LDA, in our DFT code, with steps from PET-MAD (93 atoms): 308 s on 8 vCPUs (AMD EPYC).", "tighter LDA relaxations of the phases in our DFT code (93 atoms): 138 s on 8 vCPUs (AMD EPYC).", "LDA single points in our DFT code, with a search for lower electronic states (93 atoms): 197 s on 16 vCPUs (Intel Xeon).", "HSE06 single points in our DFT code, with a search for lower electronic states (93 atoms): 39 s on one H100.", "r²SCAN+rVV10 single points in our DFT code, with a search for lower electronic states, 2 runs (93 atoms): 219 to 259 s each on 16 vCPUs (AMD EPYC, AMD EPYC 9755)."]}